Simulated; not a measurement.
{"property": "adsorption energy", "adsorbate": "HCl", "adsorbate_name": "hydrogen chloride", "adsorbate_formula": "HCl", "surface": "bare rutile GeO₂(110)", "series": ["Adsorption of the hydrides of Si, P, S and Cl on bare rutile GeO₂(110), changing the element", "Adsorption of the hydrogen halides on bare rutile GeO₂(110), changing the halogen", "Adsorption of HCl on the bare (110) faces of rutile oxides, changing the metal"], "definition": "The energy of the slab with one adsorbate, less those of the relaxed clean slab and the free adsorbate, so that a negative one means binding. It has no zero-point, thermal or spin–orbit term.", "method": "Plane-wave PAW DFT, with a dipole correction and Gaussian smearing of 0.01 eV, extrapolated to none. r²SCAN+rVV10 relaxed the slabs at a cutoff of 570 eV with the Γ point. rev-vdW-DF2, RPBE-D3, HSE06-D3 and ωB97M-V are self-consistent single points on those structures, at 510 eV (570 for ωB97M-V). D3 is the dftd3 library's, with zero damping for RPBE and Becke–Johnson damping for HSE06. The free adsorbate is in a box, at Γ. The DFT code's cutoffs are the middle of a smooth edge, and its single points have its search for lower electronic states. The slab's runs have no spin, and that with the adsorbate was tested for a magnetic state.", "slab": "The slab was cut from the bulk crystal, with 4 trilayers, of which the lowest 2 are held. Its back is bare and relaxed. Its cell has 96 O and 48 Ge, and one adsorbate on one side, which is 0.93 per nm².", "search": "The learned potential PET-MAD with D3 proposed poses from 80 starts and 24 further moves, and a second search proposed other sites for a product. DFT took a few steps in 14 trials, and went on to relax 8. The search was for the whole molecule, and didn't look for its reactions, whose products may lie much lower. Starts were put in contact, so a barrier may lie between the gas and a structure here.", "known_errors": "Against 25 measured energies of small molecules on bare MgO, TiO₂ and ZnO, r²SCAN+rVV10 passed our check. It missed them by 0.12 eV on average (20% of their mean), always binding too strongly, and changes between like cases by 0.08 eV (23%). The other methods' errors in the energies were 9% in rev-vdW-DF2, 17% in RPBE-D3, 24% in HSE06-D3 and 19% in ωB97M-V. None of those adsorbates split or took the slab's atoms, so this case counts as unchecked. In 76 adsorptions of molecules on silicon and, less often, its oxide and nitride, mostly weak ones, the mean differences from our values corrected to CCSD(T) were 8% (0.05 eV) for r²SCAN+rVV10, 10% for rev-vdW-DF2, 12% for ωB97M-V, 15% for RPBE-D3 and 17% for HSE06-D3. In 70 random cases, two searches that were at least as thorough as this one differed by over 0.05 eV in five (by up to 1.2 eV, or about 50%), and in a sixth only one of them found a minimum with the molecule whole. So a lower structure is missed in a few per cent or more. In 25 cases, 1.3 to 2 times the area moved the energy by 0.02 eV on average (1%), and 0.19 at most. In 27 cases on nine crystalline faces, a slab half as thick again moved it by 0.01 eV on average (1%) and 0.08 at most, but on rutile TiO₂(110) the thickness moved it by up to 0.3 eV (12%).", "notes": ["Binding on this face changes with the number of layers. On the bare slab, split water is bound about 0.1 eV (7%) more weakly than with five or six."], "outcome": "No start stayed whole when DFT relaxed it, even one that began with no bond to the surface, so there is no value for the whole adsorbate. The rest is for the lowest product of those starts or of the same at other sites, which needn't be the lowest that there is.", "energy_of_that_product_eV": {"r²SCAN+rVV10": -1.85, "rev-vdW-DF2": -1.59, "RPBE-D3": -1.48, "HSE06-D3": -1.86, "ωB97M-V": -1.86}, "agreement": "The 5 functionals agree on the sign. They span 0.38 eV, or 21% of r²SCAN+rVV10's value.", "in_r²SCAN+rVV10": {"geometry": {"about": "A bond here is a distance within 0.4 Å of the sum of two covalent radii, or 0.3 Å with H.", "binding": "It is split into Cl (bonded to the surface's Ge) and H (bonded to the surface's O). Within the adsorbate 1 Cl–H bond opened.", "bonds_to_the_surface": {"adsorbate H to surface O (which had bonds to 2 Ge)": {"ang": [0.98], "bond_index_ICOBI": [0.72]}, "adsorbate Cl to surface Ge (which had bonds to 5 O)": {"ang": [2.23], "bond_index_ICOBI": [0.71]}}, "hydrogen_bonds_ang": [{"surface O–H···Cl": 2.22}], "height_of_its_lowest_Cl_over_the_outermost_O_ang": 1.06, "largest_move_in_the_slab_but_for_H_ang": {"Ge": 0.29}, "shortest_distance_to_its_periodic_images_ang": 9.52}, "rVV10's_term_within_the_whole_eV": -0.21, "bader_charges_e": {"net_on_the_adsorbate's_atoms": 0.06, "at_its_closest_bonds_before_and_after": {"adsorbate H": [0.29, 0.63], "surface O (which had bonds to 2 Ge)": [-1.23, -1.25], "adsorbate Cl": [-0.29, -0.57], "surface Ge (which had bonds to 5 O)": [2.53, 2.47]}}, "dipole_of_the_free_adsorbate_debye": 1.12, "shift_of_the_vacuum_level_on_adsorption_eV": -0.12, "structure": {"about": "In Å, from the slab's nearest atom, with z along the outward normal.", "cell_ang": [[10.619, 0.0, 0.0], [3.333, 10.083, 0.0], [0.0, 0.0, 29.0]], "adsorbate": ["Cl -1.72 2.37 1.05", "H -0.44 0.61 0.63"], "nearest_atoms_of_the_slab": ["O 0.00 0.00 0.00", "Ge -1.81 2.51 -1.18", "Ge -1.22 -0.89 -1.20", "Ge 1.23 0.88 -1.20", "O -2.31 0.67 -1.29", "O 0.09 2.40 -1.29", "O -3.69 2.57 -1.23", "O -1.28 4.31 -1.23", "O 2.33 1.66 -0.03", "O -2.31 -1.69 -0.03", "O 0.03 -0.04 -2.41", "O -3.62 5.00 -0.02", "O -0.01 -2.41 -1.17", "O 2.29 -0.74 -1.17", "Ge 0.53 4.19 -1.49", "Ge -4.14 0.82 -1.49"]}}, "orbital_levels_from_the_vacuum_eV": {"about": "A thin slab's edges differ from a thick crystal's, and may be those of either face. An empty level within 1.2 eV of the vacuum is left out.", "r²SCAN+rVV10": {"clean_slab_over_the_whole_zone": {"highest_filled": -8.26, "lowest_empty": -5.97}, "free_adsorbate": {"highest_filled": -8.34}, "with_the_adsorbate_on_the_mesh": {"highest_filled": -8.16, "lowest_empty": -5.82, "shares_of_those_on_the_adsorbate": [0.0, 0.0]}}, "HSE06": {"clean_slab_over_the_whole_zone": {"highest_filled": -9.12, "lowest_empty": -5.63}, "free_adsorbate": {"highest_filled": -9.09}, "with_the_adsorbate_on_the_mesh": {"highest_filled": -9.04, "lowest_empty": -5.47, "shares_of_those_on_the_adsorbate": [0.0, 0.0]}}}, "runs_below": "They are those on the slab with its adsorbate, and any that ran out of memory. The references' had like inputs, and are left out with their warnings. The first steps were stopped after six on purpose, which the DFT code can call a failure.", "run_times": ["search for poses with the learned potential PET-MAD-S 1.6.0 and D3 (146 atoms): 720 s on 16 vCPUs (Intel Xeon).", "r²SCAN+rVV10 first steps from several poses in the DFT code, 4 runs (146 atoms): 77 to 317 s each on 8 vCPUs (AMD EPYC).", "r²SCAN+rVV10 relaxation, 8 runs (146 atoms): 50 to 176 s each on 8 vCPUs (AMD EPYC, Intel Xeon).", "relaxations with a learned potential, and not DFT (146 atoms): 17 s on one shared H100.", "r²SCAN+rVV10 single point (146 atoms): 204 s on 8 vCPUs (AMD EPYC).", "rev-vdW-DF2 and RPBE single points (146 atoms): 34 s on 8 vCPUs (AMD EPYC).", "HSE06 single point (146 atoms): 12 s on one H200.", "ωB97M-V single point (146 atoms): 23 s on one H200."]}